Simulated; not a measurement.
{"formula": "Tl3Sc2CrS6", "space_group": "C2/m", "property": "refractive index and optical absorption", "method": {"name": "r²SCAN by independent particles, moved to HSE06's gap, without excitons, local fields, phonons or spin–orbit coupling", "program": "dft", "known_error": "We have no test on magnets, and in our tests on 54 other crystals with direct gaps over 1.2 eV, it missed the refractive index measured below the gap by 3% on average."}, "notes": ["In a magnet one shift for all transitions is crude, and those within an ion's own shell, which colour many such crystals, are missing. If p, d or f levels of Tl form a band edge, spin–orbit coupling mixes them, which can brighten a weak or forbidden transition, though not one that parity forbids, and can shrink the spread between polarisations.", "Spin–orbit coupling, which is left out, narrows the band gap by an estimated 0.10 eV, and may move the onsets by as much.", "HSE06 can open a false gap in a magnetic chalcogenide, pnictide or intermetallic compound of V, Cr, Fe, Co or Ni that is really a metal, or make a real gap far too wide: in one of our tests three times the measured one.", "The onsets share the error of HSE06's gap. In our tests on 44 magnetic insulators of 3d metals, HSE06 missed the measured gap, mostly an edge of absorption, by 0.7 eV on average, and was usually too wide.", "The remaining notes are on the crystal's structure and ground state.", "r²SCAN can choose the wrong magnetic order, or give one to a crystal that really has none."], "caution": "Some of these results are doubtful; see the notes after them.", "structure": {"cell": {"a": 6.457, "b": 11.186, "c": 7.754, "beta": 106.09}, "sites": [["Tl", "2a", 0, 0, 0], ["Tl", "4g", 0, 0.3289, 0], ["Sc", "4h", 0, 0.1667, 0.5], ["Cr", "2d", 0, 0.5, 0.5], ["S", "4i", 0.2438, 0, 0.6876], ["S", "8j", 0.2202, 0.3409, 0.6827]], "relaxed_in": "r²SCAN", "starting_structure": "a calculated one from the Alexandria database"}, "values": {"refractive_index_at_long_wavelengths": 2.94, "electronic_permittivity": 8.65, "refractive_index_at_589_nm": 3.45, "refractive_index_at_589_nm_by_polarisation": {"along a": 3.37, "along b": 3.42, "perpendicular to the ab plane": 3.54}, "birefringence_at_long_wavelengths": 0.105, "birefringence_at_589_nm": 0.173, "abbe_number": null, "onset_of_direct_absorption_at_1_per_μm_eV": 1.91, "onset_above_band_gap_eV": 0.87, "onset_of_direct_absorption_at_10_per_μm_eV": 2.69, "direct_absorption_at_589_nm_per_μm": 3.3, "efficiency_of_an_ideal_solar_cell_0.5_μm_thick_by_direct_absorption_percent": 15.8}, "ground_state": {"method": "r²SCAN", "program": "dft", "energy_above_hull_meV_per_atom": 28, "magnetic_order": "antiferromagnetic"}, "notes_on_the_results": {"notes": ["Every transition is moved up by 0.22 eV, which makes the least direct gap 1.04 eV, as in HSE06. That is also its band gap.", "The transition across r²SCAN's least direct gap is forbidden or nearly so: its Kane energy 2|p|²/m is under 0.01 eV. The first transition at that point whose mean Kane energy is 1 eV or more lies 1.98 eV higher.", "Direct absorption that is under 1 per μm, but can still matter in a thick piece, begins at the least direct gap of 1.04 eV.", "Some polarisation reaches 1 per μm at 1.77 eV, and at 1.96 eV all of them do, a spread of 0.19 eV. The first polarisation lies at 18° from a and the last perpendicular to the ab plane, 71° apart.", "Up to 8 eV, the mean ε₂, smoothed by 0.1 eV, has a peak of 15 at 4.4 eV.", "Light of 589 nm lies above the direct gap, so the index there is the real part of a complex one, which we haven't tested and which can change fast with the wavelength. The mean index rises by 0.2976 from 656 to 486 nm, for an Abbe number of 8.2, which doesn't count, since the crystal absorbs at or near those wavelengths.", "Sunlight (AM1.5G) offers 46.1 mA/cm² above the band gap of 1.04 eV, of which a film 500 nm thick on a mirror, with no reflection at its front, absorbs 23.5. With only the radiative loss of a perfect absorber with that gap, a film's efficiency would be 15.8%.", "The remaining notes are on the crystal's structure and ground state.", "Without a U, the gap in r²SCAN of a compound with moments on an open d shell can be several times too narrow."]}, "run_times": {"this_property": ["HSE06 single point with band energies (24 atoms, 18 k-points, bands at 7 k-points, spin-polarised): 56 s on 16 vCPUs (AMD EPYC).", "HSE06 single point with band energies (24 atoms, 18 k-points, bands at 7 k-points, spin-polarised): 76 s on 32 vCPUs (Intel Xeon).", "PBEsol+U single point, 6 runs (24 atoms, 9 k-points, spin-polarised): 11 to 35 s each on 4 vCPUs (Intel Xeon), summing to 2.3 min.", "PBEsol+U search for the lowest filling of the orbitals (24 atoms, 9 k-points, spin-polarised, light settings): 19 s on 4 vCPUs (Intel Xeon).", "r²SCAN single point with independent-particle optics (24 atoms, 80 k-points, 20-point k-mesh for the optics, 242 bands, k·p interpolation between the k-points, spin-polarised): 53 s on 16 vCPUs (AMD EPYC).", "r²SCAN single point with independent-particle optics (24 atoms, 80 k-points, 1 k-point for the optics, 65 empty bands, spin-polarised): 19 s on 16 vCPUs (AMD EPYC).", "Together these used 85 vCPU-minutes."]}}